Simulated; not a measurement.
{"formula": "Na3Tl3SnO8", "space_group": "R-3m", "property": "spin–orbit splittings at the band edges", "method": {"name": "r²SCAN with spin–orbit coupling", "program": "dft", "known_error": "In our tests on 11 semiconductors with no atom heavier than tellurium, r²SCAN's split-off energies were typically 5% under the measured ones (in Carrier and Wei, arXiv:cond-mat/0403409), while its gaps are usually too narrow, and its spin splittings have had only one test against measurement (Sakano et al., arXiv:1205.3005)."}, "notes": ["The bands, and so the gap, were made self-consistent with spin–orbit coupling, with no atom moved.", "The crystal has an inversion, which with time reversal keeps every level twofold, so no band's spins are split.", "Coordinates of k are in the reciprocal axes of the conventional cell.", "The remaining notes are on the crystal's structure and ground state.", "The gap of an oxide of Zn, Cd, In or tetravalent Sn in r²SCAN is often half the real one."], "structure": {"cell": {"a": 6.65, "c": 16.575}, "sites": [["Na", "9d", 0.5, 0, 0.5], ["Tl", "9e", 0.5, 0, 0], ["Sn", "3a", 0, 0, 0], ["O", "6c", 0, 0, 0.2598], ["O", "18h", 0.1517, 0.8483, 0.0694]], "relaxed_in": "r²SCAN", "starting_structure": "a calculated one from the Alexandria database"}, "values": {"r²SCAN_gap_without_the_coupling_eV": 1.31, "r²SCAN_gap_with_the_coupling_eV": 1.3, "valence_top_at": "zone-boundary point k = (0, 0, 1.5)", "conduction_bottom_at": "Γ", "valence_spin_splitting_meV": 0, "valence_spin_splitting_coefficient_α_eV_Å": 0, "conduction_spin_splitting_meV": 0, "conduction_spin_splitting_coefficient_α_eV_Å": 0}, "ground_state": {"method": "r²SCAN", "program": "dft", "energy_above_hull_meV_per_atom": 22, "magnetic_order": "none"}, "notes_on_the_results": {"notes": ["Without the coupling, neither edge is a threefold level that lies clear of the other bands, so no split-off energy is given."]}, "run_times": {"this_property": ["r²SCAN+SOC single point with band energies (15 atoms, 50 k-points, with a search for the band edges over many further k-points): 11 s on 16 vCPUs (Intel Xeon)."]}}